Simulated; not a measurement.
{"formula": "MgPdPt2B", "space_group": "P4/mmm", "property": "Bader charges", "method": {"name": "r²SCAN, with Bader's analysis of the density", "program": "our DFT code", "known_error": "In our tests on over 100 crystals, our DFT code's and VASP's mean charges of an element differed by 0.01 e in the median, and by about 0.3 e at most, in perchlorates, where our DFT code's match a calculation with all the electrons."}, "notes": ["A Bader charge is not an oxidation state: in a salt it's usually smaller, and in an alloy it also counts how the atoms share the space.", "Our own script averages the atoms' charges, and gives any maximum of the density on a bond between two like atoms of a non-metal or metalloid to those atoms.", "Electrons between the atoms, as in an electride, count as an atom's unless the density has a maximum there.", "The values leave out spin–orbit coupling."], "structure": {"cell": {"a": 4.132, "c": 4.257}, "sites": [["Mg", "1a", 0, 0, 0], ["Pd", "1c", 0.5, 0.5, 0], ["Pt", "2e", 0, 0.5, 0.5], ["B", "1d", 0.5, 0.5, 0.5]], "relaxed_in": "r²SCAN", "starting_structure": "a calculated one from the Alexandria database"}, "values": {"mean_charges_e": {"Mg": 1.65, "Pd": -0.36, "Pt": -0.77, "B": 0.24}, "mean_basin_volumes_Å3": {"Mg": 5.9, "Pd": 18.4, "Pt": 21.4, "B": 5.6}}, "ground_state": {"method": "r²SCAN", "program": "our DFT code", "energy_above_hull_meV_per_atom": 99, "magnetic_order": "none"}, "run_times": {"this_property": ["Our DFT code, r²SCAN single point with Bader charges (5 atoms, 1,152 k-points): 19 s on 4 vCPUs (AMD EPYC)."]}}